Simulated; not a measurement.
{"formula": "CuPtPS2", "space_group": "Cmc2_1", "property": "spontaneous polarisation and its reversal", "method": {"name": "r²SCAN, with a search for a non-polar structure from which the Berry phase could be followed, at 0 K", "program": "The DFT code, with our own scripts for that search", "known_error": "The error of these figures isn't known, since our tests against measurement counted no such run."}, "notes": ["The search went on to far references, which take a large shear, or a shift of over 1.2 Å for some atom or 0.56 Å as a root mean square.", "The values leave out spin–orbit coupling.", "The remaining notes are on the crystal's structure and ground state.", "r²SCAN puts Cu's and Ag's filled d levels too high, so such a compound's gap is typically 0.6 to 1.1 eV too narrow, and can close."], "caution": "Some of these results are doubtful; see the notes after them.", "values": {"spontaneous_polarisation_μC_per_cm2": null, "switching_barrier_upper_bound_meV_per_atom": null, "polar_well_depth_upper_bound_meV_per_atom": null, "ideal_switching_field_upper_bound_MV_per_cm": null}, "structure": {"cell": {"a": 3.684, "b": 15.705, "c": 5.734}, "sites": [["Cu", "4a", 0, 0.0501, 0], ["Pt", "4a", 0, 0.3177, 0.017], ["P", "4a", 0, 0.2685, 0.4093], ["S", "4a", 0, 0.0846, 0.621], ["S", "4a", 0, 0.3784, 0.628]], "relaxed_in": "r²SCAN", "starting_structure": "a calculated one, made by putting other elements into a structure from the Materials Project or the Crystallography Open Database and relaxing it with the learned potential PET-OMat"}, "ground_state": {"method": "r²SCAN", "program": "dft", "energy_above_hull_meV_per_atom": 0, "magnetic_order": "none"}, "notes_on_the_results": {"notes": ["This run failed a check, so its figures are only in these notes, as calculated, and aren't given as values. In r²SCAN the crystal's own gap is only 0.13 eV, under our limit of 0.15 eV, below which a Berry phase may not be converged.", "No polarisation or barrier is given. The reference is a non-polar structure halfway to the reversed crystal, but it has no gap, or nearly none, in r²SCAN (whose gaps are usually too narrow). Each atom is taken straight to a nearby place of its kind in the reversed copy, so routes on which a group turns far, and most on which layers slide, aren't tried.", "Relaxed with its symmetry held, the reference has space group Cmcm, and came out 301 meV per atom above the crystal.", "With its own axes and origin, it has a = 3.726 Å, b = 16.047 Å and c = 6.405 Å, with Cu at 4c (0, 0.0094, 0.25), Pt at 4c (0, 0.2816, 0.25), P at 4c (0, 0.702, 0.25), S at 4c (0, 0.5774, 0.25) and S at 4c (0, 0.8754, 0.25).", "Another reference, in space group C2/c, lies 622 meV per atom above the crystal. It gives no polarisation, since it has no gap, or nearly none, in r²SCAN (whose gaps are usually too narrow).", "The reference lies so high that it says little of how firmly the crystal is polar, and no depth is given for the polar well.", "A far one, in space group C2/c, lies 379 meV per atom above the crystal. It gives no polarisation, since it has no gap, or nearly none, in r²SCAN (whose gaps are usually too narrow).", "A far one, in space group C2/c, lies 615 meV per atom above the crystal. It gives no polarisation, since it has no gap, or nearly none, in r²SCAN (whose gaps are usually too narrow)."]}, "run_times": {"this_property": ["r²SCAN relaxation (10 atoms, 135 k-points, 12 steps): 43 s on 4 vCPUs (AMD EPYC).", "r²SCAN relaxation, 9 runs (10 atoms): from 11 s (200 k-points, 7 steps) to 28 s (648 k-points, 7 steps) on 16 vCPUs (AMD EPYC), summing to 3.5 min.", "r²SCAN single point, 3 runs (10 atoms): from 17 s (720 k-points) to 28 s (480 k-points) on 16 vCPUs, summing to 62 s.", "The learned potential PET-OMat, screening of polarisation-switching paths (10 atoms, 2 paths): 19 s on 4 vCPUs (AMD EPYC).", "Together these used 76 vCPU-minutes."]}}